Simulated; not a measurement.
{"formula": "Rb2ICl", "space_group": "R-3m", "property": "Bader charges", "method": {"name": "r²SCAN+rVV10, with Bader's analysis of the density", "program": "our DFT code", "known_error": "In our tests on over 100 crystals, our DFT code's and VASP's mean charges of an element differed by 0.01 e in the median, and by about 0.3 e at most, in perchlorates, where our DFT code's match a calculation with all the electrons."}, "notes": ["A Bader charge is not an oxidation state: in a salt it's usually smaller, and in an alloy it also counts how the atoms share the space.", "Our own script averages the atoms' charges, and gives any maximum of the density on a bond between two like atoms of a non-metal or metalloid to those atoms.", "The values leave out spin–orbit coupling.", "The remaining notes are on the crystal's structure and ground state.", "The gap of a halide in r²SCAN+rVV10 is typically 25 to 35% too narrow, by our tests.", "With spin–orbit coupling a gap in r²SCAN+rVV10 is usually too narrow, so it needn't be nearer the real one than the gap without."], "structure": {"cell": {"a": 4.88, "c": 24.054}, "sites": [["Rb", "6c", 0, 0, 0.24], ["I", "3a", 0, 0, 0], ["Cl", "3b", 0, 0, 0.5]], "relaxed_in": "r²SCAN+rVV10", "starting_structure": "a calculated one from the Alexandria database"}, "values": {"mean_charges_e": {"Rb": 0.84, "I": -0.81, "Cl": -0.86}, "mean_basin_volumes_Å3": {"Rb": 29.8, "I": 61.4, "Cl": 41.6}}, "ground_state": {"method": "r²SCAN+rVV10", "program": "our DFT code", "energy_above_hull_meV_per_atom": 16, "magnetic_order": "none"}, "run_times": {"this_property": ["Our DFT code, r²SCAN+rVV10 single point with Bader charges (4 atoms, 256 k-points): 12 s on 4 vCPUs (Intel Xeon)."]}}